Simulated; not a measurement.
{"material": "amorphous Ge₃₂Si₂₉Te₃₉", "nominal_atomic_percent": {"Ge": 32.0, "Si": 29.0, "Te": 39.0}, "how_its_cells_were_made": "A learned potential (a NEP) cooled 6 melts of about 100 atoms (starting temperature 1200 K) at 0.7 K/ps, under 0.3 GPa, and another, PET-MAD, annealed them. VASP, in r²SCAN+rVV10 without spin, then relaxed each glass's atoms and volume at 0 K. The melts were cooled under a load, which was chosen to bring six trial glasses near their measured densities. So fast a quench leaves more disorder than a real glass has, and the composition may really crystallise or unmix.", "cells": 6, "density": {"method": "The volume that VASP's r²SCAN+rVV10 gave after the learned potential's quench.", "known_error": "It was about 4% under the measured density in 32 chalcogenide glasses and films.", "g_per_cm3": 4.69}, "thermal_conductivity": {"method": "Calculated by the harmonic theory of Allen and Feldman, in r²SCAN+rVV10 without spin, by our plane-wave PAW DFT code. That relaxed each cell's atoms again at its volume, to 0.003 eV/Å, and found its force constants by perturbation theory, at 300 eV and Γ. They were interpolated to 4×4×4 wavevectors, with the long-ranged forces of the Born charges. Those forces are left out in cells 1, 2 and 4, and the levels there are smeared by 0.05 eV. A mode's diffusivity sums its couplings to the others by the heat flux, and we gave that sum's delta function a Gaussian's standard deviation of 0.44 to 0.47 meV, which is four spacings of the lower half of the modes. The modes have Bose–Einstein statistics, and the structure is frozen at every temperature. Anharmonicity, the long free paths of sound waves, any electrons' heat and a film's interfaces are left out.", "known_error": "It usually reads low, and it failed its check on changes. For about 35 chalcogenide glasses and films at room temperature, it gave a median of about 0.75 of the measured value, and 0.6 to 1.15 for eight in ten. Most bulk selenides read about 0.7, as did Ge₂Sb₂Te₅, the best-measured film, while one laboratory's films and two Te-rich glasses mostly read high. It followed the changes among bulk Ge–Ga–Se glasses, but among like tellurides it did worse than assuming none. Other temperatures are unchecked, and many such glasses soften or crystallise below 600 K.", "numerical_tests": "In tests on about ten chalcogenide cells, another k-point moved the value at 300 K by up to 4%, and the recommended 500 eV by about 1% at most. Leaving out the Born charges' forces lowered it by 2 to 6%. VASP's force constants, with our own sum, gave 7% more in one cell. Twice the atoms moved GeSe₂'s by −1 ± 3%.", "at_300_k_w_per_m_k": 0.169, "its_standard_error_over_the_cells": 0.006, "by_cell_at_300_k_w_per_m_k": {"1": 0.167, "2": 0.19, "3": 0.158, "4": 0.153, "5": 0.162, "6": 0.182}, "thermal_diffusivity_at_300_k_mm2_per_s": 0.127, "by_temperature_w_per_m_k": {"100 K": 0.149, "150 K": 0.16, "200 K": 0.165, "250 K": 0.167, "300 K": 0.169, "400 K": 0.17, "500 K": 0.171, "600 K": 0.171}, "notes_on_the_results": {"cautions": ["Cell 2: Its response to a field was very uneven, or off by over 10% by the program's estimate, so it was run again without the field."]}}, "minimum_thermal_conductivity": {"method": "Cahill and Pohl's formula, for comparison, with the speeds of sound from Voigt's averages of VASP's r²SCAN+rVV10 elastic constants. For those a learned potential proposed how the ions follow a strain.", "known_error": "It reads high. For about 35 chalcogenides, the value at 300 K was a median 1.3 times the measured one, and 1.1 to 2.1 for eight in ten. Such cells' Young's moduli average about 14% under the measured ones, so the speeds are probably a little low.", "longitudinal_and_transverse_speeds_km_per_s": [3.21, 1.85], "at_300_k_w_per_m_k": 0.4, "at_high_temperature_w_per_m_k": 0.41}, "thermodynamics": {"method": "Our harmonic sums over the same r²SCAN+rVV10 modes of our DFT code, at constant volume.", "known_error": "They weren't checked against measurements. They leave out anharmonicity, expansion, the glass transition and the configurational entropy.", "heat_capacity_j_per_g_k": {"100 K": 0.192, "150 K": 0.235, "200 K": 0.259, "250 K": 0.274, "300 K": 0.283, "400 K": 0.293, "500 K": 0.298, "600 K": 0.301}, "vibrational_entropy_at_300_k_j_per_k_and_mole_of_atoms": 37.1, "zero_point_energy_mev_per_atom": 33.1}, "vibrations": {"method": "Our sums over the same harmonic r²SCAN+rVV10 modes and Allen–Feldman diffusivities of our DFT code, with the cells pooled. A participation ratio is 1 where all atoms share a mode's energy equally.", "known_error": "They weren't checked against measurements. In four cells of various glasses, VASP's wavenumbers agreed within about 5 cm⁻¹ (root mean square). So small a cell describes the lowest band poorly, and overstates a localised mode's participation ratio.", "columns": ["per cent of the modes", "their mean diffusivity in mm²/s", "per cent of the conductivity at 300 K", "their mean participation ratio at Γ", "per cent of the infrared intensity at Γ, by the Born charges of cells 3, 5 and 6"], "by_wavenumber_per_cm": {"0 to 50": [11.7, 0.344, 34.4, 0.26, 3.2], "50 to 100": [27.1, 0.186, 42.8, 0.36, 13.1], "100 to 150": [13.8, 0.102, 11.7, 0.28, 16.4], "150 to 200": [12.1, 0.058, 5.7, 0.18, 18.5], "200 to 250": [8.6, 0.036, 2.4, 0.14, 7.6], "250 to 300": [4.8, 0.017, 0.6, 0.09, 8.4], "300 to 350": [7.0, 0.019, 0.9, 0.08, 14.5], "350 to 400": [8.0, 0.02, 1.1, 0.07, 14.1], "400 to 450": [3.7, 0.008, 0.2, 0.05, 2.1], "450 to 500": [2.4, 0.005, 0.1, 0.05, 1.6], "500 to 550": [0.6, 0.001, 0.0, 0.03, 0.4]}}, "dielectric_response": {"method": "Perturbation theory in r²SCAN+rVV10 by our DFT code, on one shifted k-point, with the ions' part from the harmonic modes at Γ. One soft mode can dominate that part in a cell, so these are medians over cells 3, 5 and 6.", "known_error": "These weren't checked against measurements, and defect levels in a quenched cell's gap can inflate them. In 99 chalcogenide cells the electronic constant was a median 6% above that of a method in VASP, and the static one 9%. In cells 3, 5 and 6, the program warned that the k-points may be too few for this response.", "electronic_dielectric_constant": 14.7, "static_dielectric_constant": 20.4, "mean_born_charges_e": {"Ge": 1.13, "Si": 0.75, "Te": -1.5}}, "run_times": ["r²SCAN+rVV10 relaxation, perturbation theory and Allen–Feldman sums in our DFT code, 3 runs (100 atoms): 491 to 792 s each on 16 vCPUs (AMD EPYC).", "r²SCAN+rVV10 relaxation, perturbation theory with a field and Allen–Feldman sums in our DFT code, 4 runs (100 atoms): 788 to 842 s each on 16 vCPUs (AMD EPYC)."]}